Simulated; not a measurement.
{"formula": "Cs3Tm3NpS8", "space_group": "R-3m", "property": "relaxed structure and formation energy", "method": {"name": "r²SCAN+rVV10", "program": "Our DFT code, and our DFT code for spin–orbit coupling", "known_error": "On compounds of Pa to Cm in our tests, with or without rVV10, it missed over 50 measured formation enthalpies by 0.07 to 0.08 eV per atom and 147 volumes by 2.2% on average."}, "notes": ["A learned potential took the relaxation's first steps, and DFT finished it. No distortion of lower symmetry was looked for, except any that an order of spins or orbitals brings, so the crystal may be unstable against one.", "The values with spin–orbit coupling rest on a further run, with no atom moved and the spins started along c. All the others leave it out. With Pa to Cm we haven't tested the coupling's effect on the formation energy against measurement, and it can differ much between functionals and between programs.", "The hull is built from a list of measured and predicted phases of these elements, in the same method. Most of those were relaxed by a learned potential and then loosely by DFT, which in a few left the potential's cell as it was.", "A label such as S1 counts that element's sites, in the structure's order.", "Our list of phases has no other structure of this formula, so none was compared.", "Tm is calculated as trivalent, with its 4f electrons held in the core, so their moment and levels are left out. Its PAW file is pslibrary's, regenerated with an added f projector that was set by agreement with VASP.", "A partly filled 5f shell has several states in r²SCAN, and a calculation can end in one that is up to 0.1 eV per atom above the lowest, with another gap and another ranking of the magnetic orders.", "The moments on neptunium are the spins alone, without the orbital moment, which opposes the spin and is usually as large or larger. The real moments on neptunium, and their order, may be quite different, or they may vanish.", "Neptunium has no stable isotope, so this crystal is radioactive.", "With spin–orbit coupling a gap in r²SCAN+rVV10 is usually too narrow, so it needn't be nearer the real one than the gap without.", "r²SCAN+rVV10 can choose the wrong magnetic order, or give one to a crystal that really has none."], "caution": "Some of these results are doubtful; see the notes after them.", "values": {"formation_energy_eV_per_atom": -2.117, "energy_above_hull_meV_per_atom": 2, "band_gap_eV": 1.51, "gap_is_direct": false, "least_direct_gap_eV": 1.62, "density_g_per_cm3": 5.25, "volume_Å3_per_atom": 29.53, "magnetic_order_without_4f_moments": "antiferromagnetic", "kind_of_order_is_decided_in_this_method": false, "net_moment_without_4f_moments_μB_per_formula_unit": 0.0, "formation_energy_with_spin_orbit_eV_per_atom": -2.115, "band_gap_with_spin_orbit_eV": 1.33, "dimensions_of_bonding": 3, "is_polar": false, "nearest_neighbours_Å": {"Np–S": 2.71, "Tm–S": 2.71, "Cs–S": 3.47}, "neighbours": {"Cs": "6 S (4 at 3.47 and 2 at 3.48 Å)", "Tm": "6 S at 2.71 Å [TmS₆ octahedron, angles 86 to 94°]", "Np": "6 S at 2.71 Å [NpS₆ octahedron, angles 86 to 94°]", "S1": "3 Tm at 2.71 Å and 3 Cs at 3.48 Å", "S2": "1 Np at 2.71 Å, 2 Tm at 2.71 Å and 2 Cs at 3.47 Å"}, "shortest_distances_of_other_pairs_Å": {"Cs–Cs": 3.97, "Tm–Tm": 3.97, "Tm–Np": 3.97}, "lowest_mixture_of_other_formulas": [{"formula": "Cs2Tm2NpS6", "space_group": "C2/m", "share_of_atoms": 0.733, "formation_energy_eV_per_atom": -2.1, "structure_is_from": "Alexandria"}, {"formula": "CsTmS2", "space_group": "P6_3/mmc", "share_of_atoms": 0.267, "formation_energy_eV_per_atom": -2.173, "structure_is_from": "the Materials Project"}], "energy_above_that_mixture_meV_per_atom": 2}, "structure": {"cell": {"a": 7.935, "c": 24.365}, "sites": [["Cs", "9d", 0.5, 0, 0.5], ["Tm", "9e", 0.5, 0, 0], ["Np", "3a", 0, 0, 0], ["S", "6c", 0, 0, 0.274], ["S", "18h", 0.1665, 0.8335, 0.0595]], "relaxed_in": "r²SCAN+rVV10", "before_relaxation": {"source": "a calculated one from the Alexandria database", "space_group": "R-3m", "cell": {"a": 8.03, "c": 24.579}, "sites": [["Cs", "9d", 0.5, 0, 0.5], ["Tm", "9e", 0.5, 0, 0], ["Np", "3a", 0, 0, 0], ["S", "6c", 0, 0, 0.2743], ["S", "18h", 0.1656, 0.8344, 0.0587]]}}, "notes_on_the_results": {"notes": ["Through its 6 S, Tm shares edges with 4 Tm and 2 Np. Through its 6 S, Np shares edges with 6 Tm. That count leaves out Cs.", "The formation energy is relative to bcc Cs, hcp Tm (with weak ferromagnetic 5d moments in r²SCAN+rVV10; another order or stacking of that metal may lie slightly lower), α-Np and orthorhombic S₈.", "The relaxed crystal is itself among the listed phases, one from Alexandria.", "Formation energies here have false steps from one lanthanide to the next. The energy above the hull mostly cancels these steps. These calculations overstate the lanthanides' contraction. In our r²SCAN tests against measured cells, insulators' volumes were typically 2% too large with Pr or Nd and 1 to 2% too small with Dy to Tm, against 0.5% too large with Y, La or Lu. Tm's empty 4f level may really lie below the conduction band, and narrow the gap.", "The magnetic order is undecided, since the states that were compared may fill their orbitals differently.", "Against the structure on which the magnetic orders were first compared, the lowest one's relaxation strains the crystal by up to 1.4%.", "Its gap is called direct or indirect in the zone of the magnetic cell, which is twice as large as the crystal's primitive cell and folds its bands. r²SCAN puts the filled 5f levels of neptunium too high and the empty ones too low, so the real gap may be much wider than r²SCAN's.", "The earlier builds can't add it with PAW files that hold 4f electrons in the core. The runs started from the ground state's moments, but not from its filling of the f orbitals, and may have ended in another. The two runs' gaps are 1.41 eV with the coupling and 1.58 eV without it, and the gap that is given adds that change to the ground state's own. The run with the coupling was started afresh, and also from the state without it. The starts ended within 0.1 meV per atom of each other, and the first is given."]}, "run_times": {"relaxation_and_ground_state": ["The learned potential PET-OMat, first guess at the structure, which DFT may not use (15 atoms): 13 s on 4 vCPUs (AMD EPYC).", "Our DFT code, r²SCAN+rVV10 single point, 4 runs (15 atoms, 25 k-points, spin-polarised): from 2.2 min to 3.0 min (light settings) on 4 vCPUs (Intel Xeon), summing to 10 min.", "Our DFT code, r²SCAN+rVV10 single point, 18 runs (spin-polarised): from 11 s (15 atoms, 108 k-points, light settings) to 9.1 min (30 atoms, 48 k-points) on 16 vCPUs, summing to 29 min.", "Our DFT code, r²SCAN+rVV10 relaxation, 6 runs (spin-polarised): from 2.8 min (15 atoms, 24 k-points, 8 steps) to 10 min (30 atoms, 18 k-points, 7 steps) on 16 vCPUs (Intel Xeon), summing to 32 min.", "Our DFT code, r²SCAN+rVV10 single point with band energies, 2 runs (30 atoms, 48 k-points, spin-polarised): 14 min (bands at 93 k-points) and 14 min (bands at 65 k-points) on 16 vCPUs (Intel Xeon).", "Our DFT code, r²SCAN+rVV10 single point with band energies (30 atoms, 12 k-points, bands at 12 k-points, spin-polarised): 46 s on 16 vCPUs (Intel Xeon).", "Our DFT code, r²SCAN+rVV10+SOC single point with band energies, 2 runs (30 atoms, 12 k-points, bands at 12 k-points, with a search for the band edges over many further k-points): 6.8 min and 11 min (after an SCF without the coupling) on 16 vCPUs (Intel Xeon).", "Together these used 29 vCPU-hours."]}}